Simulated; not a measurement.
{"formula": "Ta2Co3", "space_group": "Fdd2", "property": "orbital make-up of the electronic states", "method": {"name": "r²SCAN, with Löwdin's projections of the states", "program": "our DFT code", "known_error": "In our tests on 61 crystals, our DFT code and VASP agreed within 0.05 eV on a centre and 1 point on a share nine times in ten, but another choice of orbitals often changes a share by 10 to 60% of itself, and typically moves a centre by 0.1 eV, or by 0.3 for an early metal's d and 0.7 for a metal's p."}, "notes": ["Our DFT code projects the states on free atoms' orbitals, made orthogonal by Löwdin's method, and our own script averages over energy, so counts and shares are approximate.", "A shell's centre is the mean energy of the middle 80% of its filled states, over all its element's atoms, and its marks are the means around their 10% and 90% points. Its count includes its share of the bonds, so a formally empty shell has one too.", "Energies are from the Fermi level, and states are counted down to −12 eV, or −17 for Ta 5d. A shell may have gaps between its marks, so its centre is a mean and needn't be a level. Weight in a distant band can pull a mark far out, and the centre too.", "Densities of states are of both spins, and are converged to about 5%, except beside narrow peaks and in dips. Those at the Fermi level are averaged over about 0.1 eV, so beside a steep edge they take in its tail.", "The rest of the states lies in shells that aren't named, such as most elements' outer s, or in no orbital, as between the atoms. Most metals' empty p shells aren't projected on, so their neighbours' counts and shares take in part of that weight.", "These states are calculated without spin–orbit coupling, which would split Ta 5d.", "The remaining notes are on the crystal's structure and ground state.", "r²SCAN puts the magnetic metals Cr, Fe and Co too low in energy beside many of their compounds, so one that has been made can seem unstable, most of all where that element is among its competing phases."], "structure": {"cell": {"a": 8.319, "b": 11.796, "c": 5.355}, "sites": [["Ta", "16b", 0.0768, 0.202, 0], ["Co", "8a", 0, 0, 0.1151], ["Co", "16b", 0.0545, 0.1076, 0.4719]], "relaxed_in": "r²SCAN", "starting_structure": "a calculated one from the Alexandria database"}, "values": {"filled_shells": {"Ta 5d": {"electrons_per_atom": 4.0, "centre_eV": -2.84, "lower_mark_eV": -4.9, "upper_mark_eV": -0.7}, "Co 3d": {"electrons_per_atom": 7.9, "centre_eV": -2.07, "lower_mark_eV": -3.9, "upper_mark_eV": -0.6}}, "states_at_the_fermi_level_per_eV_per_atom": 0.91, "mean_states_per_eV_per_atom_in_ranges_from_the_fermi_level": {"−1.5 to 0 eV": 1.47, "−0.3 to 0 eV": 0.83, "0 to 0.3 eV": 0.66, "0 to 1.5 eV": 0.84}, "shares_at_the_fermi_level_percent": {"Co 3d": 58, "Ta 5d": 29, "the rest": 13}, "states_at_the_fermi_level_per_eV_per_atom_of_its_element": {"Ta 5d": 0.66, "Co 3d": 0.88}}, "ground_state": {"method": "r²SCAN", "program": "our DFT code", "energy_above_hull_meV_per_atom": 112, "magnetic_order": "none"}, "notes_on_the_results": {"notes": ["Within 1.5 eV of the Fermi level the density of states, per eV and atom and averaged over about 0.1 eV, is highest (2.06) at −0.85 eV. Within 1.5 eV of the Fermi level it is lowest (0.50) at +0.75 eV."]}, "run_times": {"this_property": ["Our DFT code, r²SCAN single point with density of states (10 atoms, 9×9×9 k-mesh, 16×16×16 k-mesh for the density of states): 86 s on 16 vCPUs (AMD EPYC)."]}}